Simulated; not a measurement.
{"formula": "Ti6CoAs2", "space_group": "P-62m", "property": "plasma frequency and Fermi velocity", "method": {"name": "r²SCAN", "program": "The DFT code and BoltzTraP2 26.3.1", "known_error": "In our tests on 28 metals, its plasma frequencies missed the measured ones by 13% in the median and were mostly too high, most of all in the magnets Fe and FeSn, at 1.7 and 2.6 times the measured."}, "notes": ["BoltzTraP2 interpolated the bands from 861 irreducible k-points. The sums over the Fermi surface are at 300 K, without spin–orbit coupling, averaged over magnetic domains. The plasma frequency is Drude's, unscreened. All electrons are taken to have one mean free path λ, which isn't calculated. Correlations that make electrons heavier are left out.", "These are the figures of the magnetic order that is given, and can change much with that order.", "The remaining notes are on the crystal's structure and ground state.", "r²SCAN puts the magnetic metals Cr, Fe and Co too low in energy beside many of their compounds, so one that has been made can seem unstable, most of all where that element is among its competing phases."], "caution": "The crystal's structure or ground state is in some doubt; see the notes after the results.", "values": {"plasma_frequency_eV": 1.93, "rms_fermi_velocity_1e5_m_per_s": 2.1, "resistivity_times_mean_free_path_1e-16_ohm_m2": 30.9, "lowest_plasma_frequency_eV": 1.24, "highest_plasma_frequency_eV": 2.85, "resistivity_times_mean_free_path_along_best_axis_1e-16_ohm_m2": 14.9, "resistivity_times_mean_free_path_along_worst_axis_1e-16_ohm_m2": 66.4}, "structure": {"cell": {"a": 6.958, "c": 3.322}, "sites": [["Ti", "3f", 0.4089, 0, 0], ["Ti", "3g", 0.752, 0, 0.5], ["Co", "1a", 0, 0, 0], ["As", "2d", "1/3", "2/3", 0.5]], "relaxed_in": "r²SCAN", "starting_structure": "a calculated one, made by putting other elements into a structure from the Materials Project or the Crystallography Open Database and relaxing it with the learned potential PET-OMat"}, "ground_state": {"method": "r²SCAN", "program": "dft", "energy_above_hull_meV_per_atom": 13, "magnetic_order": "antiferromagnetic"}, "notes_on_the_results": {"notes": ["The plasma frequency is 1.24 eV in the ab plane and 2.85 along c, with a root mean square of 1.93. On their own k-mesh, these sums have 0.50 states per eV and atom at the Fermi level.", "The resistivity times λ is 66.4 × 10⁻¹⁶ Ω m² in the ab plane and 14.9 along c, with a harmonic mean of 30.9.", "The remaining notes are on the crystal's structure and ground state.", "DFT often gives a metal weak moments that the real one lacks, so this one's may not be real."]}, "run_times": {"this_property": ["r²SCAN single point with band energies, 8 runs (18 atoms, 512 k-points, spin-polarised): from 2.0 min (bands at 48 k-points) to 3.7 min (bands at 320 k-points) on 16 vCPUs (AMD EPYC), summing to 25 min.", "BoltzTraP2, band interpolation and Boltzmann transport, 4 runs (18 atoms, 24 bands): from 6 s (48 irreducible k-points) to 10 s (861 irreducible k-points) on 4 vCPUs (AMD EPYC), summing to 33 s.", "Together these used 6.8 vCPU-hours."]}}